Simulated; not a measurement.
{"formula": "Rb6PbCl8", "space_group": "R-3", "property": "band gap", "method": {"name": "HSE06, without phonons or spin–orbit coupling, but for the values that name the coupling", "program": "dft", "known_error": "In our tests on ten halides of Tl or Pb, HSE06 without spin–orbit coupling missed the measured gap by 0.3 eV on average, either way."}, "notes": ["The change that spin–orbit coupling makes to the gap is from HSE06 made self-consistent with it.", "In our tests on five halides of Tl or Pb, HSE06's gap with the coupling was 0.4 to 1.0 eV narrower than the measured one.", "Coordinates of k are in the reciprocal axes of the conventional cell."], "structure": {"cell": {"a": 9.51, "c": 19.15}, "sites": [["Rb", "18f", 0.0156, 0.4044, 0.9199], ["Pb", "3a", 0, 0, 0], ["Cl", "6c", 0, 0, 0.3414], ["Cl", "18f", 0.0085, 0.2549, 0.0853]], "relaxed_in": "r²SCAN+rVV10", "starting_structure": "a calculated one from the Alexandria database"}, "values": {"band_gap_eV": 5.47, "gap_type": "indirect", "valence_top_at": "zone-boundary point k = (0, 0, 1.5)", "conduction_bottom_at": "zone-boundary point k = (0.5, 0, 0.5)", "least_direct_gap_eV": 5.51, "least_direct_gap_at": "zone-boundary point k = (0, 0, 1.5)", "band_gap_with_spin_orbit_eV": 4.62, "least_direct_gap_with_spin_orbit_eV": 4.66}, "ground_state": {"method": "r²SCAN+rVV10", "program": "dft", "energy_above_hull_meV_per_atom": 27, "band_gap_eV": 4.88, "band_gap_with_spin_orbit_eV": 4.03, "magnetic_order": "none"}, "run_times": {"this_property": ["HSE06 single point with band energies, 2 runs (15 atoms): 16 s (9 k-points, bands at 2 k-points) and 36 s (16 k-points, bands at 4 k-points) on 16 vCPUs (Intel Xeon).", "HSE06+SOC single point with band energies (15 atoms, 9 k-points, bands at 2 k-points): 94 s on 32 vCPUs (Intel Xeon).", "Together these used 64 vCPU-minutes."]}}